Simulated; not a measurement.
{"formula": "ScZrCoCu", "space_group": "F-43m", "property": "magnetic ground state among collinear orders", "method": {"name": "r²SCAN", "program": "dft", "known_error": "On metals of V to Ni other than oxides and halides in our tests, it told rightly whether a magnet has a net moment or is an antiferromagnet in 82 of 96, made strong magnets' net moments 14% too large on average, and gave moments to 13 of 22 that have no magnetic order. Its competing phases and elements may have used any of our builds. Put on one zero, their energies agreed within 0.13 meV per atom in nine of ten, but about one magnetic run in fifty ended in another state."}, "notes": ["The moments are spins alone, and a site's is that within a sphere whose radius is about 0.4 of its atom's shortest bond.", "The polarisation is averaged over about 0.1 eV.", "Moments that are too large can reverse the polarisation's sign, as they do in iron.", "r²SCAN puts the magnetic metals Cr, Fe and Co too low in energy beside many of their compounds, so one that has been made can seem unstable, most of all where that element is among its competing phases.", "In our tests r²SCAN made most magnetic metals' net moments too large, a few by over half. A weak moment can be several times too large, and even a large one may not be real."], "caution": "Some of these results are doubtful; see the notes after them.", "values": {"magnetic_order": "ferromagnetic", "kind_of_order_is_decided_in_this_method": true, "net_moment_μB_per_formula_unit": 0.45, "magnetisation_T": 0.078, "site_moments_μB": {"Sc": -0.22, "Zr": -0.24, "Co": 1.42, "Cu": -0.06}, "spin_polarisation_at_fermi_level_percent": 13, "list_of_orders": [{"order": "parallel spins", "energy_meV_per_magnetic_atom": 0}, {"order": "spins opposed in 1/4 of the Co–Co pairs at 4.54 Å and half at 6.43 Å", "energy_meV_per_magnetic_atom": 25}, {"order": "spins opposed in half of the Co–Co pairs at 4.54 Å and all at 6.43 Å", "energy_meV_per_magnetic_atom": 49}, {"order": "spins opposed in 2/3 of the Co–Co pairs at 4.54 Å and none at 6.43 Å", "energy_meV_per_magnetic_atom": 71}]}, "structure": {"cell": {"a": 6.424}, "sites": [["Sc", "4a", 0, 0, 0], ["Zr", "4b", 0.5, 0.5, 0.5], ["Co", "4c", 0.25, 0.25, 0.25], ["Cu", "4d", 0.75, 0.75, 0.75]], "relaxed_in": "r²SCAN", "starting_structure": "a calculated one from the Alexandria database"}, "ground_state": {"method": "r²SCAN", "program": "dft", "energy_above_hull_meV_per_atom": 55}, "notes_on_the_results": {"notes": ["By their coarse meshes of k-points, the list's energies can be several meV off.", "This is the lowest state found from six collinear starts. The list's distances and energies, per Co, are from rougher runs with fewer k-points, on the structure relaxed from parallel spins. With the two compared states relaxed and with the full k-points, the best other state of short period (spins opposed in half of the pairs at 4.54 Å and all at 6.43 Å) lies 54 meV per Co higher. An order that turns over less often, as with two layers up and two down, or unevenly, as with one spin in four, lies closer to parallel spins, at +27 meV per Co with the full k-points, but isn't counted as the best other state. The list leaves out further states, from +73 up."]}}